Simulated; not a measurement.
{"formula": "MgAl2O4", "space_group": "Cmcm", "property": "elastic stiffness", "method": {"name": "r²SCAN, from the stresses under strains of about 1% with the atoms relaxed, at 0 K", "program": "dft", "known_error": "In our tests of r²SCAN on semiconductors and insulators without moments, the bulk modulus was typically 6% from the measured one (167 crystals), and the shear modulus 4%, mostly too high (57)."}, "notes": ["The constants are the independent ones, in Voigt's notation, with x along a and y in the plane of a and b.", "The first three moduli are a polycrystal's, as Hill's means of Reuss's and Voigt's bounds, and they give the sound speeds and the Debye temperature. The hydrostatic bulk modulus is a single crystal's, in the limit of zero pressure. The minimum conductivity is Cahill's estimate of what vibrations alone would carry in the same solid fully disordered, at high temperature, and isn't the crystal's.", "An elastically stable crystal can still have unstable vibrations.", "The remaining notes are on the crystal's structure and ground state.", "The gap in r²SCAN is typically 20 to 30% too narrow, by our tests."], "values": {"bulk_modulus_GPa": 218, "shear_modulus_GPa": 134, "young_modulus_GPa": 334, "poisson_ratio": 0.24, "elastically_stable": true, "elastic_constants_GPa": {"C11": 514, "C12": 48.8, "C13": 91.6, "C22": 474, "C23": 134, "C33": 425, "C44": 167, "C55": 87.7, "C66": 85.2}, "density_g_per_cm3": 3.96, "hydrostatic_bulk_modulus_GPa": 218, "bulk_modulus_bounds_GPa": [218, 218], "shear_modulus_bounds_GPa": [125, 144], "universal_anisotropy_index": 0.77, "bulk_over_shear_modulus": 1.62, "young_moduli_along_x_y_z_GPa": [493, 431, 375], "linear_compressibilities_along_x_y_z_per_TPa": [1.53, 1.51, 1.55], "longitudinal_sound_speed_km_per_s": 10.0, "transverse_sound_speed_km_per_s": 5.82, "mean_sound_speed_km_per_s": 6.46, "debye_temperature_K": 942, "minimum_lattice_thermal_conductivity_W_per_m_K": 2.9}, "measured": ["Measured on MgAl2O4 (Fd-3m): Debye temperature 863 K (298 K, from elastic constants).", "Measured on MgAl2O4 (spinel, Fd-3m): Debye temperature 864 K (single crystal, 298 K, from elastic constants, natural, quenched, cation-disordered).", "Measured on MgAl2O4 (spinel, Fd-3m): Debye temperature 863 K (single crystal, 298 K, from elastic constants, Hill average from single-crystal elastic constants, ultrasonic pulse).", "Measured on MgAl2O4 (spinel, Fd-3m): Poisson's ratio 0.266.", "Measured on MgAl2O4 (spinel, Fd-3m): Poisson's ratio 0.26 (polycrystal).", "Measured on MgAl2O4 (spinel, Fd-3m): Young's modulus 260 GPa (298 K).", "Measured on MgAl2O4 (spinel, Fd-3m): Young's modulus 240 GPa (ceramic, sintered, 3-10% porosity).", "Measured on MgAl2O4 (spinel, Fd-3m): Young's modulus 272 GPa (293 K).", "Measured: bulk modulus 204 GPa (powder, X-ray diffraction in a helium-loaded diamond anvil cell).", "Measured on MgAl2O4 (spinel, Fd-3m): density 3.55 g/cm³.", "Measured on MgAl2O4 (Fd-3m): density 3.58 g/cm³ (293 K).", "Measured on MgAl2O4 (spinel, Fd-3m): density 3.58 g/cm³ (transparent ceramic).", "Measured on MgAl2O4 (spinel, Fd-3m): longitudinal speed of sound 9.95 km/s.", "Measured on MgAl2O4 (spinel, Fd-3m): longitudinal speed of sound 9.93 km/s (isotropic polycrystalline average).", "Measured on MgAl2O4 (spinel, Fd-3m): longitudinal speed of sound 9700 m/s, or 9.7 km/s (average value).", "Measured on MgAl2O4 (spinel, Fd-3m): shear modulus 108.5 GPa (298 K).", "Measured on MgAl2O4 (Fd-3m): shear modulus 106 GPa (294 K, impulse excitation of vibration).", "Measured on MgAl2O4 (Fd-3m): shear modulus 107 GPa (ceramic, extrapolated to zero porosity).", "Measured on MgAl2O4 (spinel, Fd-3m): transverse speed of sound 5.502 km/s (single crystal, 298 K, natural ordered spinel, isotropic average from single-crystal elastic constants, resonant ultrasound).", "Measured on MgAl2O4 (spinel, Fd-3m): transverse speed of sound 5.65 km/s (isotropic polycrystalline average)."], "structure": {"cell": {"a": 2.775, "b": 9.17, "c": 9.372}, "sites": [["Mg", "4c", 0, 0.1112, 0.25], ["Al", "8f", 0, 0.3656, 0.0731], ["O", "4a", 0, 0, 0], ["O", "4c", 0, 0.4518, 0.25], ["O", "8f", 0, 0.2698, 0.6101]], "relaxed_in": "r²SCAN", "starting_structure": "a calculated one from the Open Quantum Materials Database"}, "ground_state": {"method": "r²SCAN", "program": "dft", "energy_above_hull_meV_per_atom": 96, "magnetic_order": "none"}, "notes_on_the_results": {"notes": ["The remaining notes are on the crystal's structure and ground state.", "The crystal lies 96 meV per atom above another structure of this formula, a measured one (COD 9005807) in space group Fd-3m."]}, "run_times": {"this_property": ["r²SCAN relaxation in a fixed cell for the elastic constants, 7 runs (14 atoms, 225 k-points): from 9 s (5 steps) to 16 s (6 steps) on 16 vCPUs (AMD EPYC), summing to 78 s."]}}